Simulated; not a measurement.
{"formula": "RaCuO2", "space_group": "Cmcm", "property": "altermagnetism and spin splitting", "method": {"name": "r²SCAN+U (U = 3 eV on Cu)", "program": "dft", "known_error": "Its classing of a given order agreed with a second analysis for all 137 antiferromagnets in our tests, so it is as sure as the calculated order and structure."}, "notes": ["These values belong to the calculated collinear order, which may well not be the real one, and another order would have others.", "In the calculated order, spins are opposed in half of the Cu–Cu pairs at 2.87 Å and in all at 4.07 Å. The real crystal's pattern can be another.", "The values leave out spin–orbit coupling.", "The remaining notes are on the crystal's structure and ground state.", "Nearly all the compounds of Ra from which the hull is built are copies of like elements' compounds, so a missing competing phase is likelier than usual.", "In our tests on ten oxides and oxychlorides of divalent Cu, the gap in r²SCAN with a U missed measured ones by 0.4 eV on average, and was from 1.0 too narrow to 0.4 too wide.", "r²SCAN+U can choose the wrong magnetic order, or give one to a crystal that really has none."], "structure": {"cell": {"a": 4.132, "b": 16.823, "c": 4.069}, "sites": [["Ra", "4c", 0, 0.1629, 0.25], ["Cu", "4c", 0, 0.4398, 0.25], ["O", "4c", 0, 0.3267, 0.25], ["O", "4c", 0, 0.5516, 0.25]], "relaxed_in": "r²SCAN+U (U = 3 eV on Cu)", "starting_structure": "a guess, made by putting other elements into another crystal's structure, with its cell estimated from like compounds, by learned potentials and a fit to DFT's volumes"}, "values": {"is_altermagnet": false, "largest_spin_moment_within_a_sphere_μB": 0.54}, "ground_state": {"method": "r²SCAN+U", "program": "dft", "energy_above_hull_meV_per_atom": 0, "magnetic_order": "antiferromagnetic"}, "notes_on_the_results": {"notes": ["It isn't an altermagnet, since a translation takes one spin's atoms to the other's, which makes the two spins' bands the same at every k-point. None of the orders that were searched is one."]}}